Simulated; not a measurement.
{"formula": "GdCuSi", "space_group": "P6_3/mmc", "property": "magnetic ground state among collinear orders", "method": {"name": "r²SCAN", "program": "dft", "known_error": "On compounds whose moments are Gd's in our tests, it told rightly whether a magnet has a net moment or is an antiferromagnet in 74 of 88, and gave a net moment to 14 of the 68 antiferromagnets. Its competing phases and elements may have used one too. Put on one zero, their energies agreed within 0.13 meV per atom in nine of ten, but about one magnetic run in fifty ended in another state."}, "notes": ["The moments are spins alone, and a site's is that within a sphere whose radius is about 0.4 of its atom's shortest bond.", "The polarisation is averaged over about 0.1 eV.", "r²SCAN can choose the wrong magnetic order in a metal."], "caution": "Some of these results are doubtful; see the notes after them.", "values": {"magnetic_order": "ferromagnetic", "kind_of_order_is_decided_in_this_method": false, "net_moment_μB_per_formula_unit": 7.2, "magnetisation_T": 1.46, "site_moments_μB": {"Gd": 7.1, "Si": -0.06}, "spin_polarisation_at_fermi_level_percent": 55, "list_of_orders": [{"order": "parallel spins", "energy_meV_per_magnetic_atom": 0}, {"order": "spins opposed in half of the Gd–Gd pairs at 3.96 Å, none at 4.09 Å and none at 7.09 Å", "energy_meV_per_magnetic_atom": 5.0}, {"order": "spins opposed in half of the Gd–Gd pairs at 3.96 Å, 1/3 at 4.09 Å and 2/3 at 7.09 Å", "energy_meV_per_magnetic_atom": 10.0}, {"order": "spins opposed in none of the Gd–Gd pairs at 3.96 Å, 2/3 at 4.09 Å and 2/3 at 7.09 Å", "energy_meV_per_magnetic_atom": 10.2}, {"order": "spins opposed in all of the Gd–Gd pairs at 3.96 Å, 2/3 at 4.09 Å and 2/3 at 7.09 Å", "energy_meV_per_magnetic_atom": 11.1}]}, "measured": ["The measured magnetic order is antiferromagnetic, at low temperature (quoted by Zhang and Shen, arXiv:1510.03503, 2015).", "A real order can be non-collinear, or repeat over a longer distance than any of the few arrangements that are calculated.", "Measured on GdCuSi (AlB2 type, P6/mmm): saturation moment per atom 2.3 μB."], "structure": {"cell": {"a": 4.092, "c": 7.911}, "sites": [["Gd", "2a", 0, 0, 0], ["Cu", "2c", "1/3", "2/3", 0.25], ["Si", "2d", "1/3", "2/3", 0.75]], "relaxed_in": "r²SCAN", "starting_structure": "a calculated one from the Materials Project"}, "ground_state": {"method": "r²SCAN", "program": "dft", "energy_above_hull_meV_per_atom": 0}, "notes_on_the_results": {"notes": ["By their coarse meshes of k-points, the list's energies can be several meV off.", "Learned potentials relaxed some other structures of this formula and put them higher, and DFT didn't calculate them, so one may still be lower.", "The magnetic order is undecided, since the lowest states are too close to rank with confidence. One of them has opposed spins and no net moment, and the values are for another.", "This is the lowest state found from nine collinear starts. The list's distances and energies, per Gd, are from rougher runs with fewer k-points, on the structure relaxed from parallel spins. With the two compared states relaxed and with the full k-points, the best other state of short period lies 4.9 meV per Gd higher. An order that turns over less often, as with two layers up and two down, lies closer to parallel spins, at +2.3 meV per Gd with the full k-points, but isn't counted as the best other state. The list leaves out further states, from +10.5 up."]}}